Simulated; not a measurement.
{"formula": "Na3LiZnRuO6", "space_group": "C2", "property": "magnetocrystalline anisotropy and orbital moments", "method": {"name": "r²SCAN with spin–orbit coupling, in the projected form, by second variation", "program": "dft", "known_error": "On insulators with first-row d³ or high-spin d⁵ ions in our tests, it missed the measured anisotropy by up to 0.35 meV per magnetic atom. On eight of those in the DFT code, second variation missed by up to 0.13 meV, which was half of that crystal's measured value, and gave the wrong sign for one with a tiny anisotropy. r²SCAN has no unique form for spins that can tilt. On 60 random magnets with small cells, in the DFT code but with older PAW data and coarser k-meshes, the spin–orbit part in its multicollinear form, which we trust less, differed from the projected form's by a median of 21%, and had the other sign for 6. In the projected form, second variation came within 10% of self-consistent runs for 56 of the 58 of those that had both."}, "notes": ["These values belong to the calculated collinear order, which may well not be the real one, and another order would have others.", "With 4d and 5d ions we have set three insulators against measurements, whose sizes are uncertain by a factor of two or three. For SrRu₂O₆ and NaOsO₃ r²SCAN gave the measured easy axis, but a smaller size, by up to about five times, or fifteen with canting left out. For (NH₄)₂ReF₆, with rubidium standing in for its ammonium, it gave about twice the size that a powder's susceptibility suggests, and the other sign.", "The anisotropy is for 0 K, and includes the dipolar energy. We haven't tested the orbital moments against measurements.", "An element's sites are numbered as they come in the structure.", "The remaining notes are on the crystal's structure and ground state.", "r²SCAN can choose the wrong magnetic order, or give one to a crystal that really has none."], "caution": "The crystal's structure or ground state is in some doubt; see the notes after the results.", "values": {"anisotropy_constant_MJ_per_m3": 1.62, "anisotropy_energy_meV_per_magnetic_atom": 1.3, "easy_axis": "[−0.62 0 1]", "hard_axis": "b", "direction_is_clear_of_the_known_error": true, "orbital_moments_μB": {"spins along [−0.62 0 1]": {"Zn": 0.004, "Ru": -0.058, "O1": 0.004, "O2": 0.008, "O3": 0.015}, "spins along [1 0 0.73]": {"Zn": 0.001, "Ru": -0.035, "O1": 0.0, "O2": -0.005, "O3": -0.002}}}, "structure": {"cell": {"a": 5.275, "b": 9.106, "c": 5.548, "beta": 108.88}, "sites": [["Na", "2a", 0, 0, 0], ["Na", "2a", 0, 0.319, 0], ["Na", "2a", 0, 0.6682, 0], ["Li", "2b", 0, 0.1642, 0.5], ["Zn", "2b", 0, 0.8247, 0.5], ["Ru", "2b", 0, 0.4931, 0.5], ["O", "4c", 0.2164, 0.6525, 0.7064], ["O", "4c", 0.2262, 0.3438, 0.7102], ["O", "4c", 0.238, 0.4908, 0.3009]], "relaxed_in": "r²SCAN", "starting_structure": "a calculated one from the Open Quantum Materials Database"}, "ground_state": {"method": "r²SCAN", "program": "dft", "energy_above_hull_meV_per_atom": 21, "magnetic_order": "antiferromagnetic"}, "notes_on_the_results": {"notes": ["In the calculated order, spins are opposed in 2/3 of the Ru–Ru pairs at 5.27 Å and in all at 5.55 Å. The real crystal's pattern can be another.", "Spin–orbit coupling is added to the collinear state by second variation. In r²SCAN the spin moments within atomic spheres are Zn ±0.04, Ru ±1.17, O1 ±0.13, O2 ±0.13, O3 ±0.05 μB. Without spin–orbit coupling, and on a rough k-mesh, the gap is about 0.2 eV.", "The easiest direction is [−0.62 0 1]. Spins along [1 0 0.73] cost 1.27 meV per magnetic atom more, and along b, the hardest, 1.53. The barrier between the first two is K = 1.62 MJ/m³, to within about 0.05 from the k-points and their smearing.", "In meV per magnetic atom, the energy along [1 0 0.73] less that along [−0.62 0 1] is made of +1.28 from spin–orbit coupling in second variation and −0.01 from the dipolar fields between the atoms (without a sample's shape). Half the change in each element's spin–orbit energy is Na +0.00, Li +0.00, Zn −0.06, Ru +1.24, O +0.09. That splits what two elements cause together equally between them, and would add up to the first part if second order were exact.", "Orbital moments are means over a site's atoms, projected on orthogonalised (Löwdin) atomic orbitals, in second variation, and positive where parallel to the atom's spin.", "The dipolar part is summed over the spin density of the run without spin–orbit coupling. It leaves out each atom's field on itself, taking an atom to be all the points that lie nearest to it.", "In its projected form, r²SCAN sees the spin density only along the direction that is being tested, so a tilt of the spins away from that direction has no exchange field.", "The finest k-mesh has 600 points, with a smearing of 0.05 eV. The directions are compared by their free energies at that smearing. The PAW data and the cutoff, of 594 eV, are the defaults of the DFT code.", "The remaining notes are on the crystal's structure and ground state.", "Without a U, the gap in r²SCAN of a compound with moments on an open d shell can be several times too narrow.", "The ground state leaves out spin–orbit coupling, which is strong on Ru, and can change or remove the moments, and with them the order and any gap."]}, "run_times": {"this_property": ["r²SCAN single point (24 atoms, 75 k-points, spin-polarised): 79 s on 4 vCPUs (Intel Xeon).", "NumPy and SciPy, dipolar sum over the spin density: 29 s on 4 vCPUs (Intel Xeon).", "r²SCAN single point with force-theorem magnetic anisotropy, continued from the converged state (24 atoms, 75 k-points, 600-point k-mesh for the non-self-consistent bands, spin-polarised): 21 min on 4 vCPUs (Intel Xeon).", "Together these used 93 vCPU-minutes."]}}